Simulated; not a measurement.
{"formula": "LaRhSb", "space_group": "P6_3/mmc", "property": "electric field gradients and quadrupole couplings", "method": {"name": "r²SCAN+rVV10", "program": "dft", "known_error": "In our tests on 74 crystals, 83 quadrupole couplings of various elements lay typically 10% from the measured ones, and within 25% four times in five, though small ones can be far off."}, "notes": ["Spin–orbit coupling is left out, which can move the gradients at and beside Sb. In our tests it moved some heavy elements' by next to nothing, and Bi's in Bi₂Se₃ by over half."], "caution": "Some of these results are doubtful; see the notes after them.", "structure": {"cell": {"a": 4.5, "c": 8.478}, "sites": [["La", "2a", 0, 0, 0], ["Rh", "2c", "1/3", "2/3", 0.25], ["Sb", "2d", "1/3", "2/3", 0.75]], "relaxed_in": "r²SCAN+rVV10", "starting_structure": "a calculated one from the Alexandria database"}, "values": {"sites": null}, "ground_state": {"method": "r²SCAN+rVV10", "program": "dft", "energy_above_hull_meV_per_atom": 42, "magnetic_order": "none"}, "notes_on_the_results": {"notes": ["The gradients are for atoms at rest. Vzz is the tensor's principal value of largest size, in 10²¹ V/m², and η its asymmetry. C_Q is the size of eQVzz/h, for ¹²¹Sb, which has spin 5/2 and Q = −543 mb (Stone, IAEA, INDC(NDS)-0833, 2021). None is given as a value, since a gradient at Sb didn't settle.", "The gradient at Sb didn't settle, since its Vzz of about −0.76 changes by 0.32 on a coarser mesh of k-points.", "Vzz at other sites: La −3.66, Rh +8.15.", "At another element's site that isn't called unsure, a coarser mesh of k-points may change the gradient by up to a quarter, or by 0.04 × 10²¹ V/m² where it is small.", "The remaining notes are on the crystal's structure and ground state.", "The crystal lies 42 meV per atom above another structure of this formula, one from the Materials Project in space group Pnma."]}, "run_times": {"this_property": ["r²SCAN+rVV10 single point with electric field gradients (6 atoms, 3,240 k-points): 11 s on 16 vCPUs (Intel Xeon).", "r²SCAN+rVV10 single point with electric field gradients (6 atoms, 1,568 k-points): 30 s on 4 vCPUs (Intel Xeon).", "Together these used 4.9 vCPU-minutes."]}}